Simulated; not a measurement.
{"formula": "YOF", "space_group": "P2_1/c", "property": "elastic stiffness", "method": {"name": "r²SCAN, from the stresses under strains of about 1% with the atoms relaxed, at 0 K", "program": "dft", "known_error": "In our tests of r²SCAN on semiconductors and insulators without moments, the bulk modulus was typically 6% from the measured one (167 crystals), and the shear modulus 4%, mostly too high (57)."}, "notes": ["The constants are the independent ones, in Voigt's notation, with x along a and y in the plane of a and b.", "The first three moduli are a polycrystal's, as Hill's means of Reuss's and Voigt's bounds, and they give the sound speeds and the Debye temperature. The hydrostatic bulk modulus is a single crystal's, in the limit of zero pressure. The minimum conductivity is Cahill's estimate of what vibrations alone would carry in the same solid fully disordered, at high temperature, and isn't the crystal's.", "An elastically stable crystal can still have unstable vibrations.", "The remaining notes are on the crystal's structure and ground state.", "The gap in r²SCAN is typically 20 to 30% too narrow, by our tests."], "structure": {"cell": {"a": 5.607, "b": 5.502, "c": 5.596, "beta": 99.7}, "sites": [["Y", "4e", 0.1953, 0.0245, 0.2863], ["O", "4e", 0.036, 0.7478, 0.51], ["F", "4e", 0.4468, 0.1868, 0.6422]], "relaxed_in": "r²SCAN", "starting_structure": "a calculated one from the Alexandria database"}, "values": {"bulk_modulus_GPa": 129, "shear_modulus_GPa": 56.9, "young_modulus_GPa": 149, "poisson_ratio": 0.31, "elastically_stable": true, "elastic_constants_GPa": {"C11": 201, "C12": 85.7, "C13": 90.0, "C22": 226, "C23": 74.9, "C33": 237, "C44": 57.9, "C55": 42.4, "C66": 60.3, "C15": 24.0, "C25": -0.1, "C35": -6.9, "C46": -5.9}, "density_g_per_cm3": 4.84, "hydrostatic_bulk_modulus_GPa": 128, "bulk_modulus_bounds_GPa": [128, 129], "shear_modulus_bounds_GPa": [54.1, 59.7], "universal_anisotropy_index": 0.52, "bulk_over_shear_modulus": 2.26, "young_moduli_along_x_y_z_GPa": [134, 182, 183], "linear_compressibilities_along_x_y_z_per_TPa": [3.07, 2.52, 2.22], "longitudinal_sound_speed_km_per_s": 6.5, "transverse_sound_speed_km_per_s": 3.43, "mean_sound_speed_km_per_s": 3.84, "debye_temperature_K": 472, "minimum_lattice_thermal_conductivity_W_per_m_K": 1.3}, "measured": ["Measured on YOF (rhombohedral, R-3m): density 5.23 g/cm³ (powder, X-ray density, X-ray diffraction).", "Measured on YOF (phase not stated): density 5.18 g/cm³."], "ground_state": {"method": "r²SCAN", "program": "dft", "energy_above_hull_meV_per_atom": 6, "magnetic_order": "none"}, "notes_on_the_results": {"notes": ["The remaining notes are on the crystal's structure and ground state.", "The crystal lies 6 meV per atom above another structure of this formula, a measured one (COD 2106385) in space group R-3m."]}, "run_times": {"this_property": ["r²SCAN relaxation in a fixed cell for the elastic constants, 9 runs (12 atoms, 120 k-points): from 5 s (1 step) to 12 s (4 steps) on 16 vCPUs (AMD EPYC), summing to 78 s."]}}